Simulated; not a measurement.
{"formula": "Tl2CaF8", "space_group": "C2/m", "property": "spin–orbit splittings at the band edges", "method": {"name": "r²SCAN with spin–orbit coupling", "program": "dft", "known_error": "In our tests on 11 semiconductors with no atom heavier than tellurium, r²SCAN's split-off energies were typically 5% under the measured ones (in Carrier and Wei, arXiv:cond-mat/0403409), while its gaps are usually too narrow, and its spin splittings have had only one test against measurement (Sakano et al., arXiv:1205.3005)."}, "notes": ["The bands, and so the gap, were made self-consistent with spin–orbit coupling, with no atom moved.", "The crystal has an inversion, which with time reversal keeps every level twofold, so no band's spins are split.", "Coordinates of k are in the reciprocal axes of the conventional cell.", "The remaining notes are on the crystal's structure and ground state.", "The gap of a halide in r²SCAN is typically 25 to 35% too narrow, by our tests."], "structure": {"cell": {"a": 9.324, "b": 6.919, "c": 5.434, "beta": 103.74}, "sites": [["Tl", "4i", 0.3212, 0, 0.5596], ["Ca", "2a", 0, 0, 0], ["F", "4i", 0.1742, 0, 0.7945], ["F", "4i", 0.4354, 0, 0.2565], ["F", "8j", 0.1443, 0.1933, 0.3024]], "relaxed_in": "r²SCAN", "starting_structure": "a calculated one from the Alexandria database"}, "values": {"r²SCAN_gap_without_the_coupling_eV": 3.56, "r²SCAN_gap_with_the_coupling_eV": 3.55, "valence_top_at": "near k = (0.38, 0.38, 0.17)", "conduction_bottom_at": "Γ", "valence_spin_splitting_meV": 0, "valence_spin_splitting_coefficient_α_eV_Å": 0, "conduction_spin_splitting_meV": 0, "conduction_spin_splitting_coefficient_α_eV_Å": 0}, "ground_state": {"method": "r²SCAN", "program": "dft", "energy_above_hull_meV_per_atom": 31, "magnetic_order": "none"}, "notes_on_the_results": {"notes": ["Without the coupling, neither edge is a threefold level that lies clear of the other bands, so no split-off energy is given."]}, "run_times": {"this_property": ["r²SCAN+SOC single point with band energies (11 atoms, 60 k-points, with a search for the band edges over many further k-points): 16 s on 16 vCPUs (Intel Xeon)."]}}